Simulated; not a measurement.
{"formula": "NbSe2Br2", "space_group": "P-1", "property": "relaxed structure and formation energy", "method": {"name": "r²SCAN+rVV10", "program": "dft", "known_error": "On layered crystals in our tests, it missed measured formation enthalpies by 0.08 eV per atom and volumes by 1.9% on average. Its competing phases and elements may have used any of our builds. Put on one zero, their energies agreed within 0.13 meV per atom in nine of ten, but about one magnetic run in fifty ended in another state."}, "notes": ["A learned potential took the relaxation's first steps, and DFT finished it. No distortion of lower symmetry was looked for, except any that an order of spins or orbitals brings, so the crystal may be unstable against one.", "The hull is built from a list of measured and predicted phases of these elements, in the same method. Most of those were relaxed by a learned potential and then loosely by DFT, which in a few left the potential's cell as it was.", "In our tests the cohesive energies of 22 transition metals missed by 0.4 eV per atom on average, and a compound carries its elements' errors in proportion.", "A label such as Se1 counts that element's sites, in the structure's order.", "The formation energy is relative to bcc Nb, trigonal Se and solid Br₂.", "The gap in r²SCAN+rVV10 is typically 20 to 30% too narrow, by our tests."], "values": {"formation_energy_eV_per_atom": -0.901, "energy_above_hull_meV_per_atom": 0, "cohesive_energy_eV_per_atom": 3.93, "band_gap_eV": 1.18, "gap_is_direct": false, "least_direct_gap_eV": 1.24, "density_g_per_cm3": 5.23, "volume_Å3_per_atom": 26.09, "magnetic_order": "none", "dimensions_of_bonding": 2, "is_polar": false, "nearest_neighbours_Å": {"Se–Se": 2.28, "Nb–Se": 2.61, "Nb–Br": 2.76}, "neighbours": {"Nb": "4 Se (2 at 2.61 and 2 at 2.63 Å), 4 Br at 2.76 to 2.79 Å and 1 Nb at 2.93 Å", "Se1": "1 Se at 2.28 Å and 2 Nb at 2.63 Å", "Se2": "1 Se at 2.28 Å and 2 Nb at 2.61 Å", "Br1": "2 Nb at 2.76 and 2.78 Å (106° apart)", "Br2": "2 Nb at 2.77 and 2.79 Å (107° apart)"}, "lowest_mixture_of_other_formulas": [{"formula": "Nb3Se5Br7", "space_group": "P2_1/m", "share_of_atoms": 0.789, "formation_energy_eV_per_atom": -0.919, "structure_is_from": "the Materials Project"}, {"formula": "Nb3Se10Br3", "space_group": "P2_1/m", "share_of_atoms": 0.168, "formation_energy_eV_per_atom": -0.738, "structure_is_from": "the Materials Project"}, {"formula": "NbSe3", "space_group": "P2_1/m", "share_of_atoms": 0.042, "formation_energy_eV_per_atom": -0.801, "structure_is_from": "the Materials Project"}], "energy_above_that_mixture_meV_per_atom": -17}, "measured": ["Measured at an unlisted temperature: a = 6.688 Å, b = 6.720 Å, c = 7.402 Å, α = 67.87°, β = 68.40° and γ = 60.31° (European Journal of Solid State Inorganic Chemistry 25, 77, 1988; COD 4031460). The relaxed volume is 0.1% larger. In the measured cell, the relaxed fractional coordinates put every atom within 0.02 Å of its measured place.", "Measured: volume 26.08 Å³/atom (diffraction).", "Measured: volume 26.08 Å³/atom (293 K, diffraction)."], "structure": {"cell": {"a": 6.684, "b": 6.734, "c": 7.418, "alpha": 67.68, "beta": 67.97, "gamma": 60.3}, "sites": [["Nb", "2i", 0.1241, 0.2495, 0.0005], ["Se", "2i", 0.079, 0.5919, 0.6727], ["Se", "2i", 0.2573, 0.4612, 0.1351], ["Br", "2i", 0.1708, 0.9787, 0.7713], ["Br", "2i", 0.4175, 0.8503, 0.2292]], "relaxed_in": "r²SCAN+rVV10", "before_relaxation": {"source": "a measured one from the Crystallography Open Database", "space_group": "P-1", "cell": {"a": 6.688, "b": 6.72, "c": 7.402, "alpha": 67.87, "beta": 68.4, "gamma": 60.31}, "sites": [["Nb", "2i", 0.1258, 0.2466, 0.0003], ["Se", "2i", 0.0785, 0.5907, 0.6746], ["Se", "2i", 0.2566, 0.4612, 0.1332], ["Br", "2i", 0.1716, 0.9778, 0.77], ["Br", "2i", 0.418, 0.8481, 0.2301]]}}, "notes_on_the_results": {"notes": ["Through its 4 Se and 4 Br, Nb shares a face with 1 Nb, and edges with 2 Nb.", "The strongest bonds, judged by their lengths, form layers, and the shortest contact between those is Se–Br at 3.60 Å.", "Another structure of this formula, a measured one (COD 4030178) in space group C2/m, lies 1 meV per atom below the crystal, which counts as a tie, and has nearly the same volume.", "No lower state came from starting with parallel or opposed spins.", "The band gap is indirect, from a point near k = (0.08, 0.4, 0.54) to a point near k = (0.06, 0.54, 0.27). At their nearest, the two edges' k-points lie 0.28 Å⁻¹ apart. The least direct gap lies at a point near k = (0.05, 0.53, 0.46). Here k is in the reciprocal axes of the conventional cell."]}, "run_times": {"relaxation_and_ground_state": ["r²SCAN+rVV10 single point (10 atoms, 48 k-points, spin-polarised): 10 s on 16 vCPUs (AMD EPYC).", "r²SCAN+rVV10 single point, 2 runs (10 atoms, 3×3×3 k-mesh, light settings): 8 s and 17 s (spin-polarised) on 4 vCPUs (AMD EPYC).", "r²SCAN+rVV10 relaxation, 2 runs (10 atoms): 16 s (48 k-points, 9 steps) and 17 s (168 k-points, 2 steps) on 16 vCPUs (AMD EPYC).", "r²SCAN+rVV10 single point with band energies, 2 runs (10 atoms, 48 k-points): 7 s (bands at 45 k-points) and 9 s (bands at 156 k-points) on 16 vCPUs (AMD EPYC).", "r²SCAN+rVV10 single point with band energies, 2 runs (10 atoms, 48 k-points): 9 s (bands at 15 k-points) and 14 s (bands at 24 k-points) on 4 vCPUs (AMD EPYC).", "Together these used 19 vCPU-minutes."]}}